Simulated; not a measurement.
{"formula": "YNiAl2", "space_group": "Cmcm", "property": "relaxed structure and ground state", "method": {"name": "PBEsol", "program": "VASP 6.6.1", "in_general": "The crystal is relaxed with density functional theory in VASP, a plane-wave PAW code, using PBEsol, a GGA functional, with spin. DFT starts from a learned potential's guess (PET-MAD or PET-OMat) where that lies near the starting structure, and from the starting structure too where the guess goes far. A few collinear magnetic orders are tried wherever a moment survives, and the relaxation keeps the starting symmetry unless such an order lowers it. All this is at 0 K, for perfectly ordered crystals, without zero-point energy, spin–orbit coupling, a Hubbard U or long-range dispersion forces. VASP gives the energies, forces and stresses, and our own optimiser moves the atoms and the cell, with the stress corrected for the finite cutoff."}, "values": {"volume_Å3_per_atom": 17.33, "density_g_per_cm3": 4.83, "formation_energy_eV_per_atom": -0.662, "band_gap_eV": 0.0, "magnetic_order": "none"}, "structure": {"cell": {"a": 4.014, "b": 10.153, "c": 6.806}, "sites": [["Y", "4c", 0, 0.0598, 0.25], ["Ni", "4c", 0, 0.7842, 0.25], ["Al", "8f", 0, 0.342, 0.0543]], "relaxed_in": "PBEsol", "starting_structure": "a calculated one from the Materials Project", "before_relaxation": {"space_group": "Cmcm", "cell": {"a": 4.018, "b": 10.292, "c": 6.85}, "sites": [["Y", "4c", 0, 0.0592, 0.25], ["Ni", "4c", 0, 0.7838, 0.25], ["Al", "8f", 0, 0.3381, 0.0557]]}}, "notes_on_the_results": {"notes": ["Relaxed YNiAl₂: space group Cmcm, 8 atoms in the primitive cell, 17.33 Å³ per atom, 4.83 g/cm³", "Neighbours: Y has 3 Ni (1 at 2.80 and 2 at 3.04 Å), 10 Al (4 at 3.05, 2 at 3.16 and 4 at 3.27 Å) and 2 Y at 3.61 Å. Ni has 6 Al (2 at 2.44 and 4 at 2.48 Å) and 3 Y (1 at 2.80 and 2 at 3.04 Å). Al has 3 Ni (1 at 2.44 and 2 at 2.48 Å), 3 Al (1 at 2.66 and 2 at 2.84 Å) and 5 Y (2 at 3.05, 1 at 3.16 and 2 at 3.27 Å).", "Formation energy: −0.662 eV per atom, from hcp Y (space group P6_3/mmc), ferromagnetic fcc Ni (space group Fm-3m) and fcc Al (space group Fm-3m).", "Magnetism: no moments. No lower state came from starting with parallel spins.", "Band gap (PBEsol): none, so it is a metal. The density of states at the Fermi level, averaged over about 0.1 eV, is 0.43 per eV per atom."]}, "run_times": {"this_calculation": ["VASP, PBEsol single point, 4 runs (8 atoms): from 28 s (45 k-points, spin-polarised, light settings) to 84 s (192 k-points, spin-polarised, light settings) on 16 vCPUs (AMD EPYC), summing to 3.3 min.", "The learned potential PET-OMat, finite-difference Hessian to precondition DFT's relaxation, 2 runs (8 atoms): 9 to 10 s each on 4 vCPUs (AMD EPYC).", "VASP, PBEsol relaxation, 2 runs (8 atoms): 2.6 min (144 k-points, 5 steps) and 4.1 min (320 k-points, 6 steps) on 16 vCPUs (AMD EPYC).", "VASP, PBEsol single point with band energies (8 atoms, 320 k-points, bands at 160 k-points): 1.7 min on 16 vCPUs (Intel Xeon).", "Together these used 3.1 vCPU-hours."]}}